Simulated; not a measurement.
{"formula": "CuCrAsO6", "space_group": "P4_2nm", "property": "band gap", "method": {"name": "HSE06, without phonons or spin–orbit coupling", "program": "dft", "known_error": "In our tests on 44 magnetic insulators of 3d metals, HSE06 missed the measured gap, mostly an edge of absorption, by 0.7 eV on average, and was usually too wide."}, "notes": ["The least direct gap is taken within one spin.", "HSE06's band edges were sought on its k-mesh, at points where the ground state's bands lie at or near their edges, and where its own levels pointed to a narrower gap. So a place that symmetry doesn't fix is usually taken from those bands, and is only rough.", "HSE06 can hold up moments and open a false gap in a compound that is really a metal, as many with one d electron or a mixed valence are.", "Coordinates of k are in the reciprocal axes of the conventional cell.", "The remaining notes are on the crystal's structure and ground state.", "r²SCAN binds monovalent Cu in oxides too weakly against divalent Cu and the metal, by about 0.1 eV for each Cu atom in our test against measurement. So it makes Cu₂O unstable against CuO and Cu, though the real one is stable.", "r²SCAN+U can choose the wrong magnetic order, or give one to a crystal that really has none."], "values": {"band_gap_eV": 1.49, "gap_type": "indirect", "valence_top_at": "Γ", "conduction_bottom_at": "near k = (0.22, 0.22, 0)", "least_direct_gap_eV": 1.59, "least_direct_gap_at": "Γ", "sizes_of_the_largest_moments_within_atomic_spheres_μB": {"Cr": 1.69, "Cu": 1.13, "O": 0.19}}, "structure": {"cell": {"a": 4.4, "c": 8.709}, "sites": [["Cu", "2a", 0, 0, 0], ["Cr", "2a", 0, 0, 0.3314], ["As", "2a", 0, 0, 0.6649], ["O", "4c", 0.1879, 0.1879, 0.5039], ["O", "4c", 0.1968, 0.1968, 0.8232], ["O", "4c", 0.2065, 0.2065, 0.1705]], "relaxed_in": "r²SCAN+U (U = 1 eV on Cr)", "starting_structure": "a calculated one from the Alexandria database"}, "ground_state": {"method": "r²SCAN+U", "program": "dft", "energy_above_hull_meV_per_atom": 51, "band_gap_eV": 0.24, "magnetic_order": "ferrimagnetic"}, "notes_on_the_results": {"notes": ["Both edges belong to the spin of the negative moments."]}, "run_times": {"this_property": ["HSE06 single point with band energies, 2 runs (18 atoms, 75 k-points, spin-polarised): 59 s (bands at 5 k-points) and 62 s (bands at 9 k-points) on 16 vCPUs (AMD EPYC)."]}}